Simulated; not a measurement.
{"formula": "Sr2CaBiO6", "space_group": "C2/m", "property": "magnetic ordering temperature, exchange couplings and magnons", "method": {"name": "r²SCAN linear response, with a classical Monte Carlo", "program": "The DFT code and UppASD 6.0.2"}, "notes": ["These values belong to the calculated collinear order, which may well not be the real one, and another order would have others.", "The spins are turned slightly, with all the electrons free to relax, and the energy is mapped on E = −Σ J e·e over pairs of unit vectors, so a positive J favours parallel spins.", "The Curie–Weiss temperature is much rougher than an ordering temperature, and can have the wrong sign where couplings compete.", "A coupling's neighbours are the number of such pairs that an atom of its first site has, on average.", "An element's sites are numbered as they come in the structure.", "The values leave out spin–orbit coupling.", "The remaining notes are on the crystal's structure and ground state.", "r²SCAN can give a metal moments that are too large, or that the real one lacks, and can choose the wrong order."], "caution": "Some of these results are doubtful; see the notes after them.", "values": {"curie_temperature_K": 108, "mean_field_temperature_K": 148, "curie_weiss_temperature_K": 148, "model_keeps_the_order": true, "magnon_bandwidth_meV": 250, "spin_wave_stiffness_meV_Å2": 658, "exchange_stiffness_pJ_per_m": 1.7, "mean_spins_with_what_they_induce_μB": {"O1": 0.5}, "chief_couplings": [{"pair": "O1–O1", "distance_Å": 3.46, "neighbours": 2, "J_meV": 4.7}, {"pair": "O1–O1", "distance_Å": 4.22, "neighbours": 1, "J_meV": 15.2}, {"pair": "O1–O1", "distance_Å": 4.68, "neighbours": 1, "J_meV": 0.5}, {"pair": "O1–O1", "distance_Å": 5.23, "neighbours": 2, "J_meV": 0.7}, {"pair": "O1–O1", "distance_Å": 5.98, "neighbours": 6, "J_meV": 0.39}, {"pair": "O1–O1", "distance_Å": 6.03, "neighbours": 4, "J_meV": 0.7}]}, "structure": {"cell": {"a": 10.346, "b": 6.003, "c": 5.975, "beta": 124.58}, "sites": [["Sr", "4i", 0.2474, 0, 0.7234], ["Ca", "2a", 0, 0, 0], ["Bi", "2d", 0, 0.5, 0.5], ["O", "4i", 0.265, 0, 0.1573], ["O", "8j", 0.0616, 0.2585, 0.3261]], "relaxed_in": "r²SCAN", "starting_structure": "a calculated one from the Alexandria database"}, "ground_state": {"method": "r²SCAN", "program": "dft", "energy_above_hull_meV_per_atom": 93, "magnetic_order": "ferromagnetic"}, "notes_on_the_results": {"notes": ["No d or f shell in it has a moment of over 0.25 μB, so the model takes the atoms with the largest moments for its spins. Such moments needn't act as rigid spins, so its temperatures may be far off.", "An oxide or a halide without a gap is often a false metal, whose couplings can be far from the real crystal's.", "In this calculation it is a metal. The moment on O2 (0.13 μB) counts as induced, and not as a spin. Induced moments are by Hirshfeld's partitioning.", "All of one atom's couplings add up to: O1 +38.3 meV. The model fades them out between 12 and 24 Å, and each sum is of the faded ones, though the chief couplings are given whole.", "In the model this order is stable against every small turn, so no spiral, canting or other order lies lower.", "Moments this small change their size as they turn, which the model leaves out, so the temperatures may be wrong by a factor of two or more.", "The magnons are from linear spin-wave theory without anisotropy. Their stiffness is the geometric mean of three principal values that run from 450 to 900 meV Å². The higher magnons would be broadened by the electrons' spin flips. The model holds these small moments at a fixed size, so its magnons may be far off.", "The response is on a k-mesh of 576 points, with a smearing of 0.1 eV.", "A metal's distant couplings converge slowly. In our test on 142 metals of up to 16 atoms, by the force theorem, a k-mesh 1.5 times as fine, with the couplings faded out by 36 Å, changed the mean-field temperature by a median 1%. It changed those stiffnesses and magnon speeds that we would give as values by a median 3%, and one in ten by over 14%, and it reversed the order's stability against small turns in 9 of the metals.", "The remaining notes are on the crystal's structure and ground state.", "The crystal's carriers and moments are those of holes in its anions' p bands. A functional without exact exchange spreads such holes too far, and so can a hybrid on the same symmetric structure. A real crystal would probably trap them, on single anions or in bonds between two, and not be a magnetic metal."]}, "run_times": {"this_property": ["r²SCAN single point (10 atoms, 105 k-points, spin-polarised, light settings): 15 s on 4 vCPUs (AMD EPYC).", "r²SCAN single point with exchange couplings (10 atoms, 576 k-points, spin-polarised): 8.9 min on 8 vCPUs (Intel Xeon).", "UppASD, classical Heisenberg Monte Carlo temperature scan with the model's ground state and spin waves (2 spins and 765 couplings per cell, supercells of some thousands of spins): 3.7 min on 2 vCPUs (Intel Xeon).", "Together these used 80 vCPU-minutes."]}}